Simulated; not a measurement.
{"series": "Ions by the loss of OiPr from MCl4(OiPr), in the gas", "what_changes": "the central atom, M", "about": "These values are gathered from the members' own records, and the series may have further members that aren't given here. A pair of members is compared in the methods that have both. The methods disagree on it if two put it in opposite orders, each by more than any stated margin, and it's otherwise too close to tell if one is within that margin. Signs are counted likewise. A percentage is null where the mean size is within the margin. Agreement between methods doesn't show that they're right.", "quantities": [{"quantity": "the threshold at 0 K of dissociative attachment, with the electron on what is lost, in eV", "methods_and_checks": ["A threshold is the least energy that an electron has to bring for the parts at rest, with no barrier or resonance calculated, and a negative one means that the step gives out energy. Single points in PySCF, in a triple-zeta basis with diffuse functions (quadruple zeta for CCSD(T)), on ωB97X-D3(BJ) structures, with a shared spin–orbit shift and, unless the value is vertical, zero-point energy. A member may never have been made. Each ion has the lowest form that any start reached. Other isomers weren't searched for, and may lie lower. Thresholds of attachment aren't checked against measurements."], "members": [{"member": "e⁻ + NbCl4(OiPr) → NbCl4 + OiPr⁻", "ωB97M-V": 1.54, "PBE0-D3(BJ)": 1.65, "r²SCAN-D4": 1.76, "B2GP-PLYP-D3(BJ)": 1.89}, {"member": "e⁻ + TaCl4(OiPr) → TaCl4 + OiPr⁻", "ωB97M-V": 2.4, "PBE0-D3(BJ)": 2.47, "r²SCAN-D4": 2.5, "B2GP-PLYP-D3(BJ)": 2.67}, {"member": "e⁻ + MoCl4(OiPr) → MoCl4 + OiPr⁻", "ωB97M-V": 0.6, "PBE0-D3(BJ)": 0.7, "r²SCAN-D4": 0.8, "B2GP-PLYP-D3(BJ)": 0.95}], "agreement": {"margin": 0.05, "all methods": {"on_each_member's_sign": {"agree": 3, "disagree": 0}, "on_each_pair's_order": {"agree": 3, "disagree": 0}}, "PBE0-D3(BJ) against ωB97M-V": {"on_each_member's_sign": {"agree": 3, "disagree": 0}, "on_each_pair's_order": {"agree": 3, "disagree": 0}, "mean_difference": 0.0933, "mean_absolute_difference_as_percent_of_the_mean_size": 6.2, "mean_absolute_difference_in_changes_between_members_as_percent_of_their_mean_size": 2.2}, "r²SCAN-D4 against ωB97M-V": {"on_each_member's_sign": {"agree": 3, "disagree": 0}, "on_each_pair's_order": {"agree": 3, "disagree": 0}, "mean_difference": 0.173, "mean_absolute_difference_as_percent_of_the_mean_size": 11.5, "mean_absolute_difference_in_changes_between_members_as_percent_of_their_mean_size": 6.7}, "B2GP-PLYP-D3(BJ) against ωB97M-V": {"on_each_member's_sign": {"agree": 3, "disagree": 0}, "on_each_pair's_order": {"agree": 3, "disagree": 0}, "mean_difference": 0.323, "mean_absolute_difference_as_percent_of_the_mean_size": 21.4, "mean_absolute_difference_in_changes_between_members_as_percent_of_their_mean_size": 4.4}}}, {"quantity": "the threshold at 0 K of dissociative ionisation, in eV", "methods_and_checks": ["A threshold is the least energy that an electron has to bring for the parts at rest, with no barrier or resonance calculated, and a negative one means that the step gives out energy. Single points in PySCF, in a triple-zeta basis with diffuse functions (quadruple zeta for CCSD(T)), on ωB97X-D3(BJ) structures, with a shared spin–orbit shift and, unless the value is vertical, zero-point energy. A member may never have been made. Each ion has the lowest form that any start reached. Other isomers weren't searched for, and may lie lower. The check that follows covers only the members that are marked as within it. On 16 measured thresholds of dissociative ionisation (of halomethanes, three hydrides and three carbonyls), ωB97M-V is off by a mean of 0.25 eV (2.1%), which passes the limit of 3% that was set beforehand, as do its trends."], "members": [{"member": "e⁻ + NbCl4(OiPr) → NbCl4⁺ + OiPr + 2 e⁻", "ωB97M-V": 11.18, "PBE0-D3(BJ)": 11.05, "r²SCAN-D4": 11.02, "B2GP-PLYP-D3(BJ)": 11.28}, {"member": "e⁻ + TaCl4(OiPr) → TaCl4⁺ + OiPr + 2 e⁻", "ωB97M-V": 11.38, "PBE0-D3(BJ)": 11.23, "r²SCAN-D4": 11.19, "B2GP-PLYP-D3(BJ)": 11.47}, {"member": "e⁻ + MoCl4(OiPr) → MoCl4⁺ + OiPr + 2 e⁻", "ωB97M-V": 11.3, "PBE0-D3(BJ)": 11.13, "r²SCAN-D4": 11.08, "B2GP-PLYP-D3(BJ)": 11.34}], "agreement": {"margin": 0.05, "all methods": {"on_each_member's_sign": {"agree": 3, "disagree": 0}, "on_each_pair's_order": {"agree": 3, "disagree": 0}}, "PBE0-D3(BJ) against ωB97M-V": {"on_each_member's_sign": {"agree": 3, "disagree": 0}, "on_each_pair's_order": {"agree": 3, "disagree": 0}, "mean_difference": -0.15, "mean_absolute_difference_as_percent_of_the_mean_size": 1.3, "mean_absolute_difference_in_changes_between_members_as_percent_of_their_mean_size": 20.0}, "r²SCAN-D4 against ωB97M-V": {"on_each_member's_sign": {"agree": 3, "disagree": 0}, "on_each_pair's_order": {"agree": 3, "disagree": 0}, "mean_difference": -0.19, "mean_absolute_difference_as_percent_of_the_mean_size": 1.7, "mean_absolute_difference_in_changes_between_members_as_percent_of_their_mean_size": 30.0}, "B2GP-PLYP-D3(BJ) against ωB97M-V": {"on_each_member's_sign": {"agree": 3, "disagree": 0}, "on_each_pair's_order": {"agree": 3, "disagree": 0}, "mean_difference": 0.0767, "mean_absolute_difference_as_percent_of_the_mean_size": 0.7, "mean_absolute_difference_in_changes_between_members_as_percent_of_their_mean_size": 30.0}}}, {"quantity": "the threshold at 0 K of dissociative attachment, with the electron on what remains, in eV", "methods_and_checks": ["A threshold is the least energy that an electron has to bring for the parts at rest, with no barrier or resonance calculated, and a negative one means that the step gives out energy. Single points in PySCF, in a triple-zeta basis with diffuse functions (quadruple zeta for CCSD(T)), on ωB97X-D3(BJ) structures, with a shared spin–orbit shift and, unless the value is vertical, zero-point energy. A member may never have been made. Each ion has the lowest form that any start reached. Other isomers weren't searched for, and may lie lower. Thresholds of attachment aren't checked against measurements."], "members": [{"member": "e⁻ + NbCl4(OiPr) → NbCl4⁻ + OiPr", "ωB97M-V": 0.57, "PBE0-D3(BJ)": 0.73, "r²SCAN-D4": 1.01, "B2GP-PLYP-D3(BJ)": 1.16}, {"member": "e⁻ + TaCl4(OiPr) → TaCl4⁻ + OiPr", "note": "The singlet of TaCl4⁻ lies too close to its triplet to be sure of its spin.", "ωB97M-V": 2.2, "PBE0-D3(BJ)": 2.3, "r²SCAN-D4": 2.47, "B2GP-PLYP-D3(BJ)": 2.7}, {"member": "e⁻ + MoCl4(OiPr) → MoCl4⁻ + OiPr", "ωB97M-V": -0.6, "PBE0-D3(BJ)": -0.37, "r²SCAN-D4": -0.04, "B2GP-PLYP-D3(BJ)": 0.06}], "agreement": {"margin": 0.05, "all methods": {"on_each_member's_sign": {"agree": 2, "disagree": 1}, "on_each_pair's_order": {"agree": 3, "disagree": 0}}, "PBE0-D3(BJ) against ωB97M-V": {"on_each_member's_sign": {"agree": 3, "disagree": 0}, "on_each_pair's_order": {"agree": 3, "disagree": 0}, "mean_difference": 0.163, "mean_absolute_difference_as_percent_of_the_mean_size": 14.5, "mean_absolute_difference_in_changes_between_members_as_percent_of_their_mean_size": 4.6}, "r²SCAN-D4 against ωB97M-V": {"on_each_member's_sign": {"agree": 2, "disagree": 0, "too_close_to_tell": 1}, "on_each_pair's_order": {"agree": 3, "disagree": 0}, "mean_difference": 0.423, "mean_absolute_difference_as_percent_of_the_mean_size": 37.7, "mean_absolute_difference_in_changes_between_members_as_percent_of_their_mean_size": 10.4}, "B2GP-PLYP-D3(BJ) against ωB97M-V": {"on_each_member's_sign": {"agree": 2, "disagree": 1}, "on_each_pair's_order": {"agree": 3, "disagree": 0}, "mean_difference": 0.583, "mean_absolute_difference_as_percent_of_the_mean_size": 51.9, "mean_absolute_difference_in_changes_between_members_as_percent_of_their_mean_size": 5.7}}}]}